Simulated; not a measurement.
{"formula": "K3AcSb2Se6", "space_group": "C2/m", "property": "orbital make-up of the electronic states", "method": {"name": "r²SCAN+rVV10, with Löwdin's projections of the states", "program": "our DFT code", "known_error": "In our tests on 61 crystals, our DFT code and VASP agreed within 0.05 eV on a centre and 1 point on a share nine times in ten, but another choice of orbitals often changes a share by 10 to 60% of itself, and typically moves a centre by 0.1 eV, or by 0.3 for an early metal's d and 0.7 for a metal's p."}, "notes": ["Our DFT code projects the states on free atoms' orbitals, made orthogonal by Löwdin's method, and our own script averages over energy, so counts and shares are approximate.", "A shell's centre is the mean energy of the middle 80% of its filled states, over all its element's atoms, and its marks are the means around their 10% and 90% points. Its count includes its share of the bonds, so a formally empty shell has one too.", "Energies are from the valence-band top, and states are counted down to −12 eV, or −17 for K 3p, Ac 6d, Sb 5s, Sb 5p and Se 4p. A shell may have gaps between its marks, so its centre is a mean and needn't be a level. Weight in a distant band can pull a mark far out, and the centre too.", "The shares of the highest filled and the lowest empty state are means over any states that are degenerate with them. Those within 0.3 eV can differ, since a flatter band nearby can outweigh that state.", "The rest of the states lies in shells that aren't named, such as most elements' outer s, or in no orbital, as between the atoms. Most metals' empty p shells aren't projected on, so their neighbours' counts and shares take in part of that weight.", "The d shell of Ac is wide enough to take in part of the neighbours' states, so its weight in the filled states can be too high.", "The f shell of Ac is empty in the free atom, so its count is mixed in from other states, and its weight in the filled states depends much on the projection.", "These states are calculated without spin–orbit coupling, which would split Sb 5p and Se 4p.", "The remaining notes are on the crystal's structure and ground state.", "The gap in r²SCAN+rVV10 is typically 20 to 30% too narrow, by our tests.", "With spin–orbit coupling a gap in r²SCAN+rVV10 is usually too narrow, so it needn't be nearer the real one than the gap without."], "structure": {"cell": {"a": 7.457, "b": 12.929, "c": 8.015, "beta": 108.19}, "sites": [["K", "2a", 0, 0, 0], ["K", "4g", 0, 0.3359, 0], ["Ac", "2d", 0, 0.5, 0.5], ["Sb", "4h", 0, 0.1673, 0.5], ["Se", "4i", 0.2203, 0, 0.714], ["Se", "8j", 0.2473, 0.324, 0.7139]], "relaxed_in": "r²SCAN+rVV10", "starting_structure": "a calculated one from the Alexandria database"}, "values": {"filled_shells": {"K 3p": {"electrons_per_atom": 6.0, "centre_eV": -13.48, "lower_mark_eV": -13.6, "upper_mark_eV": -13.3}, "Ac 6d": {"electrons_per_atom": 1.8, "centre_eV": null, "lower_mark_eV": null, "upper_mark_eV": -0.5}, "Ac 5f": {"electrons_per_atom": 0.5, "centre_eV": -2.89, "lower_mark_eV": -11.1, "upper_mark_eV": -0.5}, "Sb 5s": {"electrons_per_atom": 2.0, "centre_eV": -7.67, "lower_mark_eV": -11.5, "upper_mark_eV": -0.2}, "Sb 5p": {"electrons_per_atom": 2.3, "centre_eV": null, "lower_mark_eV": null, "upper_mark_eV": -2.3}, "Se 4p": {"electrons_per_atom": 4.8, "centre_eV": -1.76, "lower_mark_eV": -3.9, "upper_mark_eV": -0.6}}, "shares_within_0.3_eV_of_the_valence_band_top_percent": {"Se 4p": 73, "Sb 5s": 17, "Ac 6d": 5, "Ac 5f": 2, "the rest": 3}, "shares_within_0.3_eV_of_the_conduction_band_bottom_percent": {"Sb 5p": 53, "Se 4p": 23, "Ac 6d": 2, "Ac 5f": 1, "the rest": 21}, "shares_of_the_highest_filled_state_percent": {"Se 4p": 77, "Sb 5s": 18, "Ac 5f": 2, "the rest": 3}, "shares_of_the_lowest_empty_state_percent": {"Sb 5p": 49, "Se 4p": 23, "Ac 5f": 1, "the rest": 26}}, "ground_state": {"method": "r²SCAN+rVV10", "program": "our DFT code", "energy_above_hull_meV_per_atom": 25, "magnetic_order": "none"}, "notes_on_the_results": {"notes": ["Part of Ac 6d lies far down, among the s bands, which pull its lower mark down to −12.2 eV, and can pull its centre too, which comes out at −3.63 eV, so neither is given as a value.", "Part of Sb 5p lies far down, among the s bands, which pull its lower mark down to −9.5 eV, and can pull its centre too, which comes out at −3.63 eV, so neither is given as a value.", "The highest energy at which K 3p holds most of the states is −13.39 eV, and the next band begins 0.25 eV above that."]}, "run_times": {"this_property": ["Our DFT code, r²SCAN+rVV10 single point with density of states (12 atoms, 4×4×4 k-mesh, 648-point k-mesh for the density of states): 75 s on 16 vCPUs (Intel Xeon)."]}}